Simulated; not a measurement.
{"formula": "Sr2ScRuO6", "space_group": "C2/m", "property": "magnetic ground state among collinear orders", "method": {"name": "r²SCAN", "program": "dft", "known_error": "On insulators without a U in our tests, it told rightly whether a magnet has a net moment or is an antiferromagnet in 124 of 135, missed measured ordered moments by 0.4 μB on average, and gave an order to 9 of 22 that really have none. Its competing phases and elements may have used one too. Put on one zero, their energies agreed within 0.13 meV per atom in nine of ten, but about one magnetic run in fifty ended in another state."}, "notes": ["The moments are spins alone, and a site's is that within a sphere whose radius is about 0.4 of its atom's shortest bond. That holds only a third to three quarters of a 4d or 5d ion's spin.", "A label such as O1 counts that element's sites, in the structure's order."], "caution": "Some of these results are doubtful; see the notes after them.", "structure": {"cell": {"a": 9.744, "b": 5.624, "c": 5.665, "beta": 125.4}, "sites": [["Sr", "4i", 0.2494, 0, 0.7463], ["Sc", "2a", 0, 0, 0], ["Ru", "2d", 0, 0.5, 0.5], ["O", "4i", 0.2583, 0, 0.2051], ["O", "8j", 0.0279, 0.2572, 0.2866]], "relaxed_in": "r²SCAN", "starting_structure": "a calculated one, made by putting other elements into a structure from the Materials Project or the Crystallography Open Database and relaxing it with the learned potential PET-OMat"}, "values": {"magnetic_order": "antiferromagnetic", "kind_of_order_is_decided_in_this_method": true, "net_moment_μB_per_formula_unit": 0.0, "site_moments_μB": {"Ru": [1.54, -1.54], "O1": [0.11, -0.11], "O2": [0.1, -0.1]}, "list_of_orders": [{"order": "the ground state's order (spins opposed in 3/5 of the Ru–Ru pairs at 5.63 Å and all at 5.67 Å)", "energy_meV_per_magnetic_atom": -62}, {"order": "spins opposed in 4/5 of the Ru–Ru pairs at 5.63 Å and none at 5.67 Å", "energy_meV_per_magnetic_atom": -60}, {"order": "spins opposed in 3/5 of the Ru–Ru pairs at 5.63 Å and none at 5.67 Å", "energy_meV_per_magnetic_atom": -49}, {"order": "spins opposed in 2/5 of the Ru–Ru pairs at 5.63 Å and all at 5.67 Å", "energy_meV_per_magnetic_atom": -45}, {"order": "parallel spins", "energy_meV_per_magnetic_atom": 0}]}, "ground_state": {"method": "r²SCAN", "program": "dft", "energy_above_hull_meV_per_atom": 0}, "notes_on_the_results": {"notes": ["By their coarse meshes of k-points, the list's energies can be several meV off.", "Spins are opposed in 3/5 of the Ru–Ru pairs at 5.63 Å and in all at 5.67 Å. The spins form alternating (1 1 −1) layers, 4.0 Å apart.", "This is the lowest state found from seven collinear starts. The list's distances and energies, per Ru, are from rougher runs with fewer k-points, on the structure relaxed from parallel spins. With the two compared states relaxed and with the full k-points, this state lies 63 meV per Ru below parallel spins. The list leaves out the state without moments, which lies at +803.", "In its magnetic order, a distortion shifts atoms by up to 0.05 Å, which is averaged out in the structure that is given.", "Without a U, the gap in r²SCAN of a compound with moments on an open d shell can be several times too narrow.", "The ground state leaves out spin–orbit coupling, which is strong on Ru, and can change or remove the moments, and with them the order and any gap."]}}